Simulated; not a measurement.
{"formula": "LiAlO2", "space_group": "P4_12_12", "property": "sound speeds, the Debye temperature, and rough estimates of the thermal conductivity", "method": {"name": "Christoffel's equation for sound, starting from the crystal as relaxed in RPBE", "program": "dft", "run_in": "RPBE", "by_quantity": ["Debye temperature, longitudinal speed of sound, transverse speed of sound: RPBE, from the elastic constants"], "in_general": "The elastic constants, from strained cells in the ground state's own method, give the speeds and the Debye temperature. Cahill's model gives the conductivity of a glass, and Slack's formula a rough one for the crystal, with no scattering calculated and the anharmonicity guessed from Poisson's ratio. In our test on 51 measured crystals, with r²SCAN's elastic constants, Slack's was typically off by a factor of 2.6, either way. The ground state's own program gives the stresses. Our own scripts fit the elastic constants to them, and apply the published formulas."}, "structure": {"cell": {"a": 5.283, "c": 6.364}, "sites": [["Li", "4a", 0.1859, 0.1859, 0], ["Al", "4a", 0.8227, 0.8227, 0], ["O", "8b", 0.1603, 0.7903, 0.9773]], "relaxed_in": "RPBE", "starting_structure": "a measured one from the Crystallography Open Database"}, "values": {"longitudinal_sound_speed_of_a_polycrystal_in_km/s": 7.98, "shear_sound_speed_of_a_polycrystal_in_km/s": 4.61, "Debye_mean_of_the_sound_speeds_in_km/s": 5.1, "highest_sound_speed_in_any_direction_in_km/s": 8.27, "lowest_sound_speed_in_any_direction_in_km/s": 4.01, "acoustic_impedance_of_a_polycrystal_in_MRayl": 19.7, "Debye_temperature_from_the_elastic_constants_in_K": 681, "least_lattice_thermal_conductivity_at_300_K_by_Cahill's_model_in_W/(m_K)": 1.44, "lattice_thermal_conductivity_at_300_K_by_Slack's_formula_in_W/(m_K)": 8.7}, "notes_on_the_results": {"notes": ["Sound, from the elastic constants by the DFT code's RPBE: in a polycrystal 7.98 km/s lengthwise and 4.61 in shear, from a bulk modulus of 87.2 GPa, a shear modulus of 52.4 GPa and a density of 2.47 g/cm³. Its acoustic impedance is 19.7 MRayl.", "The three waves' speeds in km/s are 7.47, 4.97 and 4.92 along a; 8.03, 4.92 and 4.92 along c. Over all directions they range from 4.01 to 8.27.", "Debye temperature: 681 K, from a mean speed of 5.10 km/s, which is over the single crystal's directions and weights the slowest waves most.", "Cahill's model gives 1.44 W/(m K) at 300 K for the conductivity that its lattice would have as a glass, which is roughly the least that it could have.", "Slack's formula gives 8.7 W/(m K) at 300 K, for 16 atoms in the primitive cell and a Grüneisen parameter of 1.50, which is only guessed from Poisson's ratio, 0.25. No scattering of phonons was calculated."]}, "run_times": {"this_calculation": ["RPBE relaxation in a fixed cell for the elastic constants, 2 runs (16 atoms, 96 k-points, 5 steps): 6 to 12 s each on 16 vCPUs.", "RPBE relaxation in a fixed cell for the elastic constants, 3 runs (16 atoms, 96 k-points): from 6 s (2 steps) to 14 s (4 steps) on 4 vCPUs (AMD EPYC), summing to 33 s.", "Together these used 7.0 vCPU-minutes."]}}